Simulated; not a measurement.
{"formula": "BaCaZnP2", "space_group": "Cmc2_1", "property": "point defect", "of": {"defect": "Zn vacancy"}, "method": {"name": "HSE06 supercell at one k-point, with the atoms held where r²SCAN+rVV10 left them after a search in PBEsol, and corrected for its size", "program": "VASP 6.6.1, with our DFT code for the band gap and the permittivities, and pydefect 0.10.1 for the correction"}, "notes": ["Charges from +4 to −2 were calculated, in a supercell of 50 atoms whose images lie 10.9 Å apart. There, at one mean-value k-point, away from Γ, VASP relaxed 33 defect structures with PBEsol, and then, with r²SCAN+rVV10, the best at each charge that the defect held. A relaxation stops, often at its first step in the second functional, once it is predicted to gain under 4 meV more in the first or 8 meV in the second, and that gain is counted. One that runs out of steps may have up to 50 meV left. The size correction (after Kumagai and Oba) uses a static permittivity of 15.6 to 18.4 by axis.", "VASP then ran HSE06 on six of the defect's structures and on the perfect cell, with the atoms held. Those are the states that were stable in r²SCAN or might become so, and the hybrid hasn't tested any other charge. The valence-band top is the perfect cell's highest level, moved by r²SCAN's step from its k-point to the true top, and the gap of 1.2 eV is HSE06's by our DFT code."], "caution": "Some of these results are doubtful; see the notes after them.", "structure": {"cell": {"a": 4.205, "b": 16.826, "c": 6.932}, "sites": [["Ba", "4a", 0, 0.2021, 0], ["Ca", "4a", 0, 0.0251, 0.2988], ["Zn", "4a", 0, 0.4114, 0.1404], ["P", "4a", 0, 0.1563, 0.5543], ["P", "4a", 0, 0.446, 0.5078]], "relaxed_in": "r²SCAN+rVV10", "starting_structure": "a calculated one from the Open Quantum Materials Database"}, "values": {"host_band_gap_eV": 1.19, "stable_charges": [4, -2], "transition_levels": [{"charges": "+4/-2", "above_valence_band_eV": 0.21, "below_conduction_band_eV": 0.99}]}, "ground_state": {"method": "r²SCAN+rVV10", "program": "our DFT code", "energy_above_hull_meV_per_atom": 0, "magnetic_order": "none"}, "notes_on_the_results": {"notes": ["As the Fermi level rises through the gap, the defect's charge goes from +4 to −2. (+4/−2) lies 0.21 eV above the valence-band top and 0.99 eV below the conduction-band bottom. It takes more than one electron at once (negative U), and there the charge +3 lies 0.18 eV higher, +2 lies 0.12 eV higher, +1 lies 0.50 eV higher, 0 lies 0.28 eV higher by a hydrogen-like estimate and −1 lies 0.10 eV higher by a hydrogen-like estimate.", "Counting from the valence-band top, the study from r²SCAN+rVV10's energies, in the same gap, has (+4/−2) at 0.14 eV.", "At a charge of −2, its 4 nearest P (at first 2.46 to 2.61 Å away) move about 0.2 Å outwards. At a charge of +4, one P atom nearby moves 2.6 Å, into the empty site, and then has 3 P at 2.27 to 2.31 Å.", "At a charge of 0 or above, the vacancy's holes can bond the anions around it in many ways. So further starting structures brought those anions together, or moved one towards the empty site. The most promising new structures, if any, were also relaxed in r²SCAN+rVV10, and count where it finds them clearly lower. A still lower one isn't ruled out. That near the valence-band top, and at so high a charge, (+4/−2) may not lie in the gap at all, given the error of the correction for the cell's size.", "At a charge of +4 it has in effect become P on Zn's site beside a vacancy of P. No barrier to that change was calculated, so a plain vacancy may persist, with other levels. Only the nearest neighbours are listed, so longer bonds may be left out.", "The remaining notes are on the crystal's structure and ground state.", "At its size, the gap in r²SCAN+rVV10 is typically 20 to 40% too narrow, by our tests, and can be under half the real one."], "on_the_method": {"known_error": "This sort of defect wasn't checked systematically, but donors' levels deeper than 0.1 eV were 0.3 eV from measured ones on average, and anion vacancies' 0.5 eV."}}, "run_times": {"this_property": ["Our DFT code, r²SCAN single point, 2 runs (10 atoms): 11 s (48 k-points) and 21 s (162 k-points) on 4 vCPUs (AMD EPYC).", "Our DFT code, r²SCAN single point with band energies (10 atoms, 135 k-points, bands at 99 k-points): 15 s on 16 vCPUs (AMD EPYC).", "Our DFT code, r²SCAN single point with band energies (10 atoms, 135 k-points, bands at 8 k-points): 18 s on 4 vCPUs (AMD EPYC).", "Our DFT code, HSE06 single point (10 atoms, 80 k-points): 99 s on 16 vCPUs (AMD EPYC).", "Our DFT code, r²SCAN single point with band energies (10 atoms, 135 k-points, bands at 4 k-points): 17 s on 4 vCPUs (AMD EPYC).", "Our DFT code, r²SCAN DFPT Γ-point phonons, permittivity and Born charges with their ground state (10 atoms, 135 k-points, further k-points of its own for the field's response): 72 s on 16 vCPUs (AMD EPYC).", "pydefect, finite-size charge corrections, 35 runs: 1 to 3 s each on 4 vCPUs, summing to 76 s.", "Its runs, timed or not, include those on the perfect crystal, and the semilocal search for the defect's structures."]}}